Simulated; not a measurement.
{"formula": "Cs3Rb(SeO3)2", "space_group": "P-3m1", "property": "refractive index and optical absorption", "method": {"name": "r²SCAN+rVV10 by independent particles, moved to HSE06's gap, without excitons, local fields, phonons or spin–orbit coupling", "program": "dft", "known_error": "In our tests on 54 crystals with direct gaps over 1.2 eV, it missed the refractive index measured below the gap by 3% on average, while Abbe numbers were about a quarter too high, and absorption near the edge was often only half the measured."}, "notes": ["The remaining notes are on the crystal's structure and ground state.", "The gap in r²SCAN+rVV10 is typically 20 to 30% too narrow, by our tests."], "values": {"refractive_index_at_long_wavelengths": 1.69, "electronic_permittivity": 2.85, "refractive_index_at_589_nm": 1.71, "refractive_index_at_589_nm_by_polarisation": {"across c": 1.74, "along c": 1.66}, "birefringence_at_long_wavelengths": 0.074, "birefringence_at_589_nm": 0.079, "abbe_number": 43, "onset_of_direct_absorption_at_1_per_μm_eV": 5.65, "onset_above_band_gap_eV": 0.11, "onset_of_direct_absorption_at_10_per_μm_eV": 5.71, "direct_absorption_at_589_nm_per_μm": 0, "efficiency_of_an_ideal_solar_cell_0.5_μm_thick_by_direct_absorption_percent": 0.0}, "structure": {"cell": {"a": 6.447, "c": 7.745}, "sites": [["Cs", "1a", 0, 0, 0], ["Cs", "2d", "1/3", "2/3", 0.3447], ["Rb", "1b", 0, 0, 0.5], ["Se", "2d", "1/3", "2/3", 0.8143], ["O", "6i", 0.1959, 0.8041, 0.7212]], "relaxed_in": "r²SCAN+rVV10", "starting_structure": "a calculated one from the Alexandria database"}, "ground_state": {"method": "r²SCAN+rVV10", "program": "dft", "energy_above_hull_meV_per_atom": 0, "magnetic_order": "none"}, "notes_on_the_results": {"notes": ["Every transition is moved up by 1.00 eV, which makes the least direct gap 5.64 eV, as in HSE06. The band gap in HSE06 is 5.54 eV, and without phonons nothing is absorbed between the two.", "The transition across r²SCAN+rVV10's least direct gap, at A, is forbidden or nearly so: its Kane energy 2|p|²/m is under 0.01 eV. The first transition at that point whose mean Kane energy is 1 eV or more lies 1.27 eV higher. But absorption is strong just above that gap, so the transition across the least direct gap doesn't describe the edge.", "Up to 13 eV, the mean ε₂, smoothed by 0.1 eV, has 5 peaks, of which the lowest in energy and the most prominent are 1.5 at 5.8 eV, 1.9 at 6.3 eV, 2.4 at 8.0 eV and 3.5 at 10.3 eV.", "The onsets share the error of HSE06's gap. In our tests on crystals other than halides to which it gave 4 to 6 eV, HSE06 missed 14 measured band gaps by 0.4 eV on average, nearly always too narrow, and 28 edges of absorption by as much, either way."]}, "run_times": {"this_property": ["HSE06 single point with band energies (12 atoms, 18 k-points, bands at 3 k-points): 7 s on 16 vCPUs (AMD EPYC).", "r²SCAN+rVV10 single point with independent-particle optics (12 atoms, 72 k-points, 104 bands, k·p interpolation between the k-points): 27 s on 4 vCPUs (AMD EPYC).", "r²SCAN+rVV10 single point with independent-particle optics (12 atoms, 72 k-points, 1 k-point for the optics, 30 empty bands): 16 s on 4 vCPUs (AMD EPYC).", "Together these used 4.7 vCPU-minutes."]}}